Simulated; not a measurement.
{"formula": "Fe2(HPO3)3", "space_group": "P6_3/m", "property": "magnetocrystalline anisotropy and orbital moments", "method": {"name": "r²SCAN with spin–orbit coupling, in the projected form, by second variation, without the spins' canting", "program": "dft", "known_error": "On insulators with first-row d³ or high-spin d⁵ ions in our tests, it missed the measured anisotropy by up to 0.35 meV per magnetic atom. On eight of those in the DFT code, second variation missed by up to 0.13 meV, which was half of that crystal's measured value, and gave the wrong sign for one with a tiny anisotropy. r²SCAN has no unique form for spins that can tilt. On 60 random magnets with small cells, in the DFT code but with older PAW data and coarser k-meshes, the spin–orbit part in its multicollinear form, which we trust less, differed from the projected form's by a median of 21%, and had the other sign for 6."}, "notes": ["These values belong to the calculated collinear order, which may well not be the real one, and another order would have others.", "The anisotropy is for 0 K, and includes the dipolar energy. We haven't tested the orbital moments against measurements.", "An element's sites are numbered as they come in the structure.", "The remaining notes are on the crystal's structure and ground state.", "In our tests on oxides, the gap in r²SCAN with a U missed measured ones by 0.5 eV on average, and was about as often too wide as too narrow.", "r²SCAN+U can choose the wrong magnetic order, or give one to a crystal that really has none."], "caution": "Some of these results are doubtful; see the notes after them.", "values": {"anisotropy_constant_MJ_per_m3": -0.1, "anisotropy_energy_meV_per_magnetic_atom": -0.065, "easy_plane_at_right_angles_to": "c", "direction_is_clear_of_the_known_error": false, "orbital_moments_μB": {"spins along c": {"Fe": 0.014}, "spins along a": {"Fe": 0.013}}}, "structure": {"cell": {"a": 8.055, "c": 7.4}, "sites": [["Fe", "4f", "1/3", "2/3", 0.0483], ["H", "6h", 0.0244, 0.1824, 0.25], ["P", "6h", 0.3554, 0.0465, 0.25], ["O", "6h", 0.1282, 0.5139, 0.25], ["O", "12i", 0.1632, 0.7308, 0.5779]], "relaxed_in": "r²SCAN+U (U = 2.5 eV on Fe)", "starting_structure": "a measured one from the Crystallography Open Database"}, "ground_state": {"method": "r²SCAN+U", "program": "dft", "energy_above_hull_meV_per_atom": 65, "magnetic_order": "antiferromagnetic"}, "notes_on_the_results": {"notes": ["In the calculated order, spins are opposed in all of the Fe–Fe pairs at 2.98 Å. The real crystal's pattern can be another.", "Spin–orbit coupling is added to the collinear state by second variation. In r²SCAN the spin moments within atomic spheres are Fe ±3.93, O2 ±0.09 μB. This calculation leaves out the U, so its moments and gap differ from the ground state's. Without spin–orbit coupling, and on a rough k-mesh, the gap is about 2.3 eV.", "The spins come out lying in the plane at right angles to c. Along c they cost 0.065 meV per magnetic atom more, so K = −0.100 MJ/m³. In our tests on insulators semilocal functionals have missed by as much as this K, so which direction is easiest is in some doubt.", "In meV per magnetic atom, the energy along a less that along c is made of +0.036 from spin–orbit coupling in second variation and −0.101 from the dipolar fields between the atoms (without a sample's shape). Half the change in each element's spin–orbit energy is Fe +0.024, H +0.000, P +0.002, O +0.009. That splits what two elements cause together equally between them, and would add up to the first part if second order were exact.", "Orbital moments are means over a site's atoms, projected on orthogonalised (Löwdin) atomic orbitals, in second variation, and positive where parallel to the atom's spin.", "The dipolar part is summed over the spin density of the run without spin–orbit coupling. It leaves out each atom's field on itself, taking an atom to be all the points that lie nearest to it. With touching spheres as the atoms, it would be −0.100 meV per magnetic atom, in place of −0.101.", "In its projected form, r²SCAN sees the spin density only along the direction that is being tested, so a tilt of the spins away from that direction has no exchange field. Symmetry lets the spins cant when they lie along some of these directions. The projected form leaves out the energy of that canting, which can exceed the whole anisotropy, and reverse its sign. Second variation in the multicollinear form, which includes canting but can also give an ion a false anisotropy, above all one of spin ½, would make the whole energy along a less that along c −0.040 meV per magnetic atom, in place of −0.065.", "The finest k-mesh has 216 points, with a smearing of 0.05 eV. The directions are compared by their free energies at that smearing. The PAW data and the cutoff, of 594 eV, are the defaults of the DFT code."]}, "run_times": {"this_property": ["r²SCAN single point (34 atoms, 3×3×3 k-mesh, spin-polarised): 16 s on 4 vCPUs (Intel Xeon).", "NumPy and SciPy, dipolar sum over the spin density: 36 s on 4 vCPUs (Intel Xeon).", "r²SCAN single point with force-theorem magnetic anisotropy, continued from the converged state, 2 runs (34 atoms, 3×3×3 k-mesh, 6×6×6 k-mesh for the non-self-consistent bands, spin-polarised): 3.6 to 4.4 min each on 4 vCPUs (Intel Xeon).", "Together these used 35 vCPU-minutes."]}}